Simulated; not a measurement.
{"fragment": "SiH3Cl", "formula": "SiH3Cl", "covered_by": "Cl*, 14 in the cell, or 8.9 a nm²", "face": "IrSi(011)", "about": "Part of a network of reactions for the thermal atomic layer deposition of IrSi on itself. The slab was cut from the crystal at rev-vdW-DF2's lattice (a = 5.556, b = 3.295, c = 6.265 Å), and is 7.4 Å thick, with its lowest 50% of atoms held and Si outermost. In rev-vdW-DF2 it had the lowest surface energy, by only 1 to 3%, of 38 endings of 9 low-index faces that aren't polar, each in its smallest cell, at chemical potentials midway between those of the film's equilibria with its two neighbouring solids. In rev-vdW-DF2's tests of this slab with Cl, CO and an adatom, a finer k-mesh than the energies' moved an energy of adsorption by up to 0.03 eV (1.6%), and more held layers by 0.07 eV (4.1%), where the percentages are of those energies' mean size.", "method": "Plane-wave PAW DFT in our DFT code. rev-vdW-DF2 made the structures and vibrations, from starts that learned potentials proposed, and r²SCAN+rVV10, optB88-vdW and RPBE are single points on those structures. optB88-vdW is close kin to rev-vdW-DF2, so their agreement shows little. RPBE has no dispersion, so it binds large fragments too weakly, to the slab and to each other. A star marks what is adsorbed. Energies are electronic, with no zero-point energy unless they say so. PET-MAD ran with D3 dispersion. The slab is Ir48Si48, with its lowest 48 atoms held, in a cell of 1.57 nm² by 27.5 Å, with a dipole correction. Its k-mesh is 2×2 shifted for structures and 2×2 shifted for energies, which are extrapolated from a Gaussian smearing of 0.2 eV. Each energy had a search for lower electronic states. rev-vdW-DF2's also tested for a magnet, and the other methods have spin only where it found one. In a bond or a structure the slab's atoms are marked (s) and the layer's (l), and z is from the slab's highest atom under the layer alone. Atoms count as bonded within 1.22 times the sum of their covalent radii plus 0.1 Å, and hollows of different stacking aren't told apart. Wavenumbers are with the slab held still, so by the reduced mass the stretch of a bond to one of its atoms is too low, by up to about half where that atom is much the lighter. The layer is held still too, so the stretch of a heavy atom's bond to one of its light atoms can be several times too low. The layer's copies are spectators, and whatever the equation names is added to them. Every structure has that same count, which stay whole on the slab but are arranged anew, and its energy is taken against the layer alone, as its own search arranged it, which needn't be the lowest way. What is added can squeeze the spectators into the rest of a small cell, which can cost more than on a wide face at this coverage. Only a metal atom that is added, bare or in a complex, may bond to spectators, and not if one of its ligands is their like. Any other bond to one counts as another species, and so as another step. Whether such a layer would form, or last at a process's temperature, isn't tested here.", "the_layer_alone_in_rev-vdW-DF2": {"copies_by_their_bonds": {"Cl to 1 Si": 8, "Cl to 2 Ir": 6}}, "known_errors": ["Against 9 binding energies of H, O and small molecules on Ru, Rh and Ir, derived from measurements, the mean absolute error was 0.33 eV (29% of the mean size) in rev-vdW-DF2, 0.49 (43%) in r²SCAN+rVV10, 0.33 (29%) in optB88-vdW and 0.29 (25%) in RPBE. In rev-vdW-DF2, all of them were too strong. RPBE's error is mostly that of NH₃ and two alkanes, which it binds too weakly or not at all. In rev-vdW-DF2, 7 differences between them of over 0.2 eV (0.61 on average) were 25% off, and 100% had the right sign. So rev-vdW-DF2 missed our pass mark (0.2 eV and 25%, with differences under 50% off and 85% right in sign). Trends between faces are barely tested. No measured case had a halogen, a precursor or a large ligand, or was on Mo or a compound.", "That check is of clean faces. Among spectators only two values were checked, water's binding among O on Ru and CO's barrier to burning among O on Rh (with 0.44 of a layer, against the measured 0.5), and the mean absolute error was 0.18 eV (20% of the mean size) in rev-vdW-DF2, 0.33 (37%) in r²SCAN+rVV10, 0.18 (21%) in optB88-vdW and 0.27 (30%) in RPBE. These are too few for a pass.", "A lower arrangement may exist. A fragment that is no step's reactant has seldom had such a start.", "Of 161 random states and tops on covered faces, a search twice as long from another seed found one lower by over 0.1 eV for 29 (18%), by 1.12 eV at most, and only a higher one for 25. It found one for 1 of the 2 that had none.", "In 14 random cases with no spin in the narrower cells, VASP's r²SCAN+rVV10 gave the saddles' heights over their two ends within 0.008 eV of this program's on average (1.0% of their mean size), and 0.04 eV at worst."], "search": "The learned potential PET-MAD relaxed 56 starts, and then 32 changes to the lowest. The starts brought the free molecule down onto the layer or into a hole in it, or took its poses from the clean face, so a lower form may lie behind a barrier. One more had DFT's state on the clean face, held while the spectators settled. Another learned potential relaxed the lowest again. DFT relaxed 6 of the proposed structures.", "reaction": "SiH3Cl(g) → SiH3Cl*", "its_energy_eV": {"covered": {"rev-vdW-DF2": -0.26, "r²SCAN+rVV10": -0.32, "optB88-vdW": -0.34, "RPBE": 0.28, "range": "0.62 eV, 207% of their mean size (0.08 eV without RPBE)", "signs": "differ, but only by RPBE's"}, "clean": {"rev-vdW-DF2": -0.39, "r²SCAN+rVV10": -0.46, "optB88-vdW": -0.43, "RPBE": 0.2}}, "rise_from_the_clean_face_eV": {"rev-vdW-DF2": 0.13, "r²SCAN+rVV10": 0.14, "optB88-vdW": 0.09, "RPBE": 0.07, "range": "0.07 eV, 65% of their mean size (0.05 eV without RPBE)", "signs": "agree"}, "in_rev-vdW-DF2": {"bonded": "it lies clear of the slab", "bonded_on_the_clean_face": "no bond to the slab", "bonds_to_the_slab_Å": "none, and the nearest contact is 3.78 Å", "own_bonds_Å": {"Si1–H2": 1.48, "Si1–H3": 1.49, "Si1–H4": 1.49, "Si1–Cl5": 2.08}, "bader_charge_e": 0.0, "bader_charges_e": {"Si1": 2.69, "H2": -0.64, "H3": -0.64, "H4": -0.64, "Cl5": -0.76}, "work_function_eV": {"the_layer_alone": 5.97, "with_it": 6.16}, "wavenumbers_cm-1": "24 39 45 68 91 237 513 646 662 906 917 924 2172 2185 2201", "to_the_nearest_spectators_Å": ["Si1–Cl(l) 3.48", "Si1–Cl(l) 3.54", "Si1–Cl(l) 3.76"], "structure_Å": "Si1 0.00 0.00 3.92; H2 -0.38 -0.30 2.52; H3 0.76 -1.13 4.52; H4 0.78 1.27 4.00; Cl5 -1.74 0.24 5.03; Cl(l) 2.85 -0.71 2.05; Cl(l) -1.85 2.32 2.00; Cl(l) 0.28 -3.18 1.94"}, "doubts": ["Some of these results are doubtful; see the notes after them."], "notes_on_the_results": {"doubts": ["In rev-vdW-DF2 4 of 5 starts of SiH3Cl* on the clean face didn't stay as they were. The lowest of those became SiH2* + Cl* + H*, 1.95 eV below the given state, which may be short-lived."]}, "run_times": ["a search for a fragment's layers with the learned potential PET-MAD (120 atoms): 4,595 s on 16 vCPUs (AMD EPYC).", "anneals by molecular dynamics, and relaxations with a learned potential, and not DFT (110 atoms): 106 s on one shared H100.", "relaxations with a learned potential, and not DFT, 2 runs (110 to 115 atoms): 1 to 2 s each on one shared H100.", "rev-vdW-DF2 relaxation of a slab in our DFT code, 10 runs (110 to 115 atoms): 137 to 663 s each on 16 vCPUs (AMD EPYC, Intel Xeon).", "rev-vdW-DF2 single point on a slab in our DFT code, with a search for lower electronic states, 4 runs (110 to 115 atoms): 35 to 901 s each on 16 vCPUs (AMD EPYC, Intel Xeon).", "a search for a fragment's poses with the learned potential PET-MAD (101 atoms): 256 s on 16 vCPUs (Intel Xeon).", "a search for a fragment's poses among spectators with the learned potential PET-MAD (115 atoms): 213 s on 16 vCPUs (AMD EPYC).", "a search for spectators' places around a held fragment with the learned potential PET-MAD (115 atoms): 166 s on 16 vCPUs (AMD EPYC).", "r²SCAN+rVV10 single point on a slab in our DFT code, with a search for lower electronic states, 2 runs (110 to 115 atoms): 416 to 451 s each on 16 vCPUs (Intel Xeon).", "optB88-vdW single point on a slab in our DFT code, with a search for lower electronic states, 2 runs (110 to 115 atoms): 38 to 87 s each on 16 vCPUs (AMD EPYC, Intel Xeon).", "RPBE single point on a slab in our DFT code, with a search for lower electronic states, 2 runs (110 to 115 atoms): 28 to 56 s each on 16 vCPUs (AMD EPYC, Intel Xeon).", "rev-vdW-DF2 force constants of an adsorbate by finite differences in our DFT code (115 atoms): 892 s on 16 vCPUs (Intel Xeon)."]}